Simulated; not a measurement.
{"formula": "Hf2CoRh", "space_group": "P4/mmm", "property": "optical response and colour of a metal", "method": {"name": "r²SCAN", "program": "dft", "known_error": "In our tests on 21 metals, its reflectance near 633 nm missed the measured one by 4 percentage points in the median, but by 19 to 28 in copper, TiN and AuAl₂, and in an earlier test by 38 in VN."}, "notes": ["The spectrum is that of independent particles, without local fields or spin–orbit coupling. The free electrons' damping isn't calculated, but taken as 0.1 eV. The transitions between bands are smeared by 0.1 eV, and their lifetimes, which would smooth peaks and dips, are left out.", "A reflectance is a flat surface's at normal incidence, and the colour is that of its mirror reflection in daylight. They and ε are means over polarisations. The film is free-standing and has that mean ε, and the sunlight is AM1.5G. The sphere is far smaller than the wavelength, and a value for a range is a mean over photon energy. The dip is the lowest clear local minimum from 390 to 750 nm, and its place is only rough.", "These are the figures of the magnetic order that is given, and can change much with that order. The plasma energy and colour can be far off if the moments are false.", "The lowest plasmon is taken as the first energy at which ε₁ rises through zero with an ε₂ under 2, or under 5 if that zero is sharp. The strongest peak of energy loss can lie far higher. Over 8 eV ε₁ often grazes zero, so the plasmon can be many eV wide, and another zero could have counted. Its energy hasn't been tested against measurement.", "The remaining notes are on the crystal's structure and ground state.", "r²SCAN puts the magnetic metals Cr, Fe and Co too low in energy beside many of their compounds, so one that has been made can seem unstable, most of all where that element is among its competing phases.", "r²SCAN can give a metal moments that are too large, or that the real one lacks, and can choose the wrong order."], "caution": "The crystal's structure or ground state is in some doubt; see the notes after the results.", "structure": {"cell": {"a": 3.19, "c": 6.523}, "sites": [["Hf", "2g", 0, 0, 0.2422], ["Co", "1c", 0.5, 0.5, 0], ["Rh", "1d", 0.5, 0.5, 0.5]], "relaxed_in": "r²SCAN", "starting_structure": "a calculated one from the Alexandria database"}, "values": {"unscreened_plasma_energy_of_free_electrons_eV": 4.34, "least_unscreened_plasma_energy_over_polarisations_eV": 2.22, "polarisation_of_plasmon_and_onset": "across c", "lowest_plasmon_eV": 12.6, "interband_onset_eV": null, "reflectance_percent": {"450 nm": 40, "550 nm": 44, "633 nm": 43, "650 nm": 43}, "permittivity_at_633_nm": {"ε1": 3.3, "ε2": 14}, "dip_in_reflectance": {"wavelength_nm": 470, "reflectance_percent": 39}, "interband_ε2": {"0.5 eV": 43, "0.75 eV": 30, "1 eV": 27, "1.25 eV": 27, "1.5 eV": 20, "2 eV": 14, "3 eV": 15, "5 eV": 13}, "colour_CIELAB": {"L*": 72, "a*": -1, "b*": 4, "C*": 4}, "sunlight_absorbed_by_an_opaque_piece_percent": 46, "daylight_through_a_10_nm_film_percent": 32, "width_of_hyperbolic_range_eV": 0.0, "absorption_of_a_small_sphere_in_water_um2_per_um3": {"400 to 700 nm": 14, "700 to 1350 nm": 7.3}, "mean_interband_ε2_from_800_to_2500_nm": 28}, "ground_state": {"method": "r²SCAN", "program": "dft", "energy_above_hull_meV_per_atom": 25, "magnetic_order": "antiferromagnetic"}, "notes_on_the_results": {"notes": ["The free electrons' plasma energy is 4.34 eV (5.1 across c and 2.2 along c). The plasmon is given for light polarised across c, where the crystal conducts best. That polarisation's ε₁ first rises through zero at 1.69 eV, but with an ε₂ of 11 that is too damped to count as a plasmon. The lowest zero that is sharp, or has little loss, is the plasmon at 12.60 eV.", "Up to 8 eV, the mean ε₂ of the transitions between bands has a local peak of 15 at 3.1 eV. For light polarised across c, the ε₂ of the transitions between bands is already over 1 at 0.3 eV, the lowest energy that is looked at, so no onset is given. A clear window, in which it stays under 1 just above the plasmon, is looked for only where the plasmon lies under 5 eV.", "At 633 nm, by axis, ε is 4.3 + 11i across c and 1.4 + 20i along c. Depending on the polarisation, it reflects 38% across c and 52% along c, a contrast of 14 points.", "The absorption of a small sphere of it in water has no strong, clear peak between 0.5 and 5 eV, but rises to 41 μm² per μm³ by 5 eV. The sphere's plasmon needs ε₁ near −3.5 and a small ε₂.", "From 0.46 eV to 1.44 eV, ε₁ is negative for one polarisation and positive for another, and that is the widest of several such stretches. But to count as hyperbolic it has to be larger in size than ε₂ in both, and no such range is 0.05 eV wide. Within that stretch it comes nearest at 0.96 eV, where ε is −22 + 26i across c and 27 + 36i along c.", "The remaining notes are on the crystal's structure and ground state.", "Against the structure on which the magnetic orders were first compared, the lowest one's relaxation strains the crystal by up to 1.8%."]}, "run_times": {"this_property": ["r²SCAN single point with independent-particle optics (8 atoms, 676 k-points, 338-point k-mesh for the optics, 168 bands, k·p interpolation between the k-points, spin-polarised): 5.0 min on 4 vCPUs (AMD EPYC)."]}}